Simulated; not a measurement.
{"formula": "Cs3ScU2Te6", "space_group": "C2/m", "property": "band gap", "method": {"name": "HSE06, without phonons or spin–orbit coupling", "program": "dft", "known_error": "We have no test on such magnets, and in our tests on four magnetic dioxides of actinides HSE06 missed the measured gap by 0.3 eV on average."}, "notes": ["The least direct gap is taken within one spin.", "Spin–orbit coupling, which is left out, splits the 5f bands of uranium, and may change this gap markedly.", "HSE06's band edges were sought on its k-mesh, at points where the ground state's bands lie at or near their edges, and where its own levels pointed to a narrower gap. So a place that symmetry doesn't fix is usually taken from those bands, and is only rough.", "HSE06 with spin–orbit coupling isn't set up here for magnets.", "Coordinates of k are in the reciprocal axes of the conventional cell.", "The remaining notes are on the crystal's structure and ground state.", "A partly filled 5f shell has several states in r²SCAN, and a calculation can end in one that is up to 0.1 eV per atom above the lowest, with another gap and another ranking of the magnetic orders.", "The ground state's moments on uranium are the spins alone, without the orbital moments that spin–orbit coupling brings. The real moments on uranium, and their order, may be quite different, or they may vanish.", "r²SCAN+rVV10 can choose the wrong magnetic order, or give one to a crystal that really has none."], "caution": "The crystal's structure or ground state is in some doubt; see the notes after the results.", "structure": {"cell": {"a": 7.856, "b": 13.6, "c": 9.23, "beta": 106.5}, "sites": [["Cs", "2a", 0, 0, 0], ["Cs", "4g", 0, 0.3269, 0], ["Sc", "2d", 0, 0.5, 0.5], ["U", "4h", 0, 0.1659, 0.5], ["Te", "4i", 0.2494, 0, 0.6937], ["Te", "8j", 0.221, 0.3423, 0.6903]], "relaxed_in": "r²SCAN+rVV10", "starting_structure": "a calculated one from the Alexandria database"}, "values": {"band_gap_eV": 1.16, "gap_type": "indirect", "valence_top_at": "near k = (0.56, 0, −0.38)", "conduction_bottom_at": "zone-boundary point k = (0, 1, 0)", "least_direct_gap_eV": 1.19, "least_direct_gap_at": "zone-boundary point k = (0, 1, 0)", "band_gap_with_spin_orbit_eV": null}, "ground_state": {"method": "r²SCAN+rVV10", "program": "dft", "energy_above_hull_meV_per_atom": 0, "band_gap_eV": 0.22, "band_gap_with_spin_orbit_eV": 0.0, "magnetic_order": "ferromagnetic", "kind_of_order_is_decided_in_this_method": false}, "notes_on_the_results": {"notes": ["Both edges belong to the majority spin.", "The remaining notes are on the crystal's structure and ground state.", "The magnetic order is undecided, since the states that were compared may fill their orbitals differently."]}, "run_times": {"this_property": ["HSE06 single point with band energies, 2 runs (12 atoms, 18 k-points, bands at 7 k-points, spin-polarised): 25 to 49 min each on 16 vCPUs (Intel Xeon).", "PBEsol+U single point, 2 runs (12 atoms, 8 k-points, spin-polarised): 21 to 43 s each on 4 vCPUs (Intel Xeon).", "PBEsol+U search for the lowest filling of the orbitals (12 atoms, 8 k-points, spin-polarised, light settings): 4.9 min on 4 vCPUs (Intel Xeon).", "Together these used 20 vCPU-hours."]}}